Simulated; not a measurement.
{"formula": "Sr2PtO3", "space_group": "Immm", "property": "relaxed structure and formation energy", "method": {"name": "r²SCAN", "program": "dft", "known_error": "On oxides and halides in our tests, it missed measured formation enthalpies by 0.07 eV per atom and volumes by 1% on average. Its competing phases and elements may have used any of our builds. Put on one zero, their energies agreed within 0.13 meV per atom in nine of ten, but about one magnetic run in fifty ended in another state."}, "notes": ["A learned potential took the relaxation's first steps, and DFT finished it. No distortion of lower symmetry was looked for, except any that an order of spins or orbitals brings, so the crystal may be unstable against one.", "The values with spin–orbit coupling rest on a further run, with no atom moved. All the others leave it out.", "The hull is built from a list of measured and predicted phases of these elements, in the same method. Most of those were relaxed by a learned potential and then loosely by DFT, which in a few left the potential's cell as it was.", "In our tests the cohesive energies of 22 transition metals missed by 0.4 eV per atom on average, and a compound carries its elements' errors in proportion.", "A label such as O1 counts that element's sites, in the structure's order.", "The formation energy is relative to fcc Sr (ferromagnetic in r²SCAN, unlike the real metal; the moments lower that metal by about 8 meV per Sr atom), fcc Pt and O₂ molecules.", "Our list of phases has no other structure of this formula, so none was compared."], "caution": "Some of these results are doubtful; see the notes after them.", "values": {"formation_energy_eV_per_atom": -2.26, "energy_above_hull_meV_per_atom": 22, "cohesive_energy_eV_per_atom": 5.23, "band_gap_eV": 0.72, "gap_is_direct": false, "least_direct_gap_eV": 1.24, "density_g_per_cm3": 7.59, "volume_Å3_per_atom": 15.25, "magnetic_order": "none", "formation_energy_with_spin_orbit_eV_per_atom": -2.258, "band_gap_with_spin_orbit_eV": 0.65, "least_direct_gap_with_spin_orbit_eV": 1.27, "dimensions_of_bonding": 3, "is_polar": false, "nearest_neighbours_Å": {"Pt–O": 2.0, "Sr–O": 2.45}, "neighbours": {"Sr": "7 O (1 at 2.45, 2 at 2.59 and 4 at 2.69 Å)", "Pt": "4 O (2 at 2.00 and 2 at 2.06 Å) [PtO₄ square]", "O1": "2 Pt at 2.00 Å (180° apart) and 4 Sr at 2.59 Å", "O2": "1 Pt at 2.06 Å and 5 Sr (1 at 2.45 and 4 at 2.69 Å)"}, "shortest_distances_of_other_pairs_Å": {"Sr–Pt": 3.27, "Sr–Sr": 3.58, "Pt–Pt": 3.58}, "lowest_mixture_of_other_formulas": [{"formula": "Sr4PtO6", "space_group": "R-3c", "share_of_atoms": 0.917, "formation_energy_eV_per_atom": -2.488, "structure_is_from": "the Materials Project"}, {"formula": "Pt", "share_of_atoms": 0.083}], "energy_above_that_mixture_meV_per_atom": 22}, "structure": {"cell": {"a": 3.579, "b": 4.001, "c": 12.78}, "sites": [["Sr", "4i", 0, 0, 0.3532], ["Pt", "2a", 0, 0, 0], ["O", "2d", 0.5, 0, 0.5], ["O", "4i", 0, 0, 0.1611]], "relaxed_in": "r²SCAN", "before_relaxation": {"source": "a calculated one, made by putting other elements into a structure from the Materials Project or the Crystallography Open Database and relaxing it with the learned potential PET-OMat", "space_group": "Imm2", "cell": {"a": 3.641, "b": 4.011, "c": 12.914}, "sites": [["Sr", "2a", 0, 0, 0], ["Sr", "2a", 0, 0, 0.2948], ["Pt", "2a", 0, 0, 0.6448], ["O", "2a", 0, 0, 0.4849], ["O", "2a", 0, 0, 0.8075], ["O", "2b", 0, 0.5, 0.6584]]}}, "notes_on_the_results": {"notes": ["The crystal's relaxation began in space group Imm2 with 6 atoms in the primitive cell, and ended within 0.03 Å of the higher symmetry of space group Immm.", "Through its 7 O, Sr shares faces with 2 Sr, edges with 7 Sr and 4 Pt, and corners with 6 Sr and 1 Pt. Through its 4 O, Pt shares edges with 8 Sr, and corners with 2 Sr and 2 Pt (Pt–O–Pt 180°).", "The relaxed crystal is itself among the listed phases, one built by analogy with a form of Sr₂PdO₃.", "No moments survive from a start with parallel spins.", "The band gap is indirect, from the zone-boundary point k = (0.5, 0.5, 0) to Γ. The least direct gap lies at the zone-boundary point k = (0, 0, 1). Here k is in the reciprocal axes of the conventional cell.", "In our tests on compounds of Rh, Ir, Pd, Pt or Au with oxygen or a halogen, so narrow a gap in r²SCAN was typically 45 to 65% narrower than HSE06's, which may itself be too wide."]}, "run_times": {"relaxation_and_ground_state": ["The learned potential PET-MAD, first guess at the structure, which DFT may not use (6 atoms): 14 s on 4 vCPUs (AMD EPYC).", "r²SCAN single point, 3 runs (6 atoms): from 7 s (144 k-points) to 17 s (512 k-points) on 4 vCPUs (AMD EPYC), summing to 34 s.", "r²SCAN relaxation, 3 runs (6 atoms): from 16 s (240 k-points, 4 steps) to 21 s (240 k-points, 6 steps) on 4 vCPUs (AMD EPYC), summing to 56 s.", "r²SCAN single point with band energies, 2 runs (6 atoms, 243 k-points): 11 s (bands at 13 k-points) and 28 s (bands at 216 k-points) on 4 vCPUs (AMD EPYC).", "r²SCAN+SOC single point with band energies (6 atoms, 144 k-points, bands at 9 k-points): 18 s on 4 vCPUs (AMD EPYC).", "Together these used 11 vCPU-minutes."]}}